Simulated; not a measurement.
{"material": "TiB₂ on Ga₂AsP(001)", "family": "semiconductors under one contact", "design": {"semiconductor": "Ga2AsP", "face": "(001)", "contact": "TiB2"}, "name": "TiB₂ on Ga₂AsP(001)", "semiconductor": "Ga2AsP", "semiconductor_face": "(001)", "contact": "TiB2", "contact_structure": "AlB₂ type", "contact_space_group": "P6/mmm", "spin": "none, so any magnetic order is left out", "terminating_element": null, "segregated_element": null, "method": "Periodic cells of alternating semiconductor and contact, each with two interfaces and its own orientation of the contact, which takes the strain. The learned potential PET-MAD chose each cell's endings and arrangement. Our DFT code then relaxed all but the semiconductor's middle in r²SCAN (PAW, 480 eV). A barrier joins r²SCAN's Fermi level to the bulk's HSE06 band edges through the electrostatic potential in that middle, with spin–orbit coupling in the valence edge. It and the interface energy are means of the cell's two interfaces. The interface energy is against the bulk semiconductor and the strained contact, whose strain energy is the learned potential's, at the chemical potentials given, which are in the middle of any range that is left free, and against the pure element for any added atoms. That with no reservoir has each cell at the potentials that favour it least, of those that the two crystals allow with the difference between the two mixed elements held as given. A relaxation has settled once its forces are under 0.12 eV/Å and the next step promises under 0.03 eV, or once they are under 0.35 eV/Å and two steps have gained under 0.03 eV.", "check_against_measurements": {"summary": "The calculated electron barriers were compared with 84 published values, for cleanly laid metals and a few silicides on 16 semiconductors, and their difference between two semiconductors under one contact was 0.42 eV off (root mean square), or 0.38 eV without two partly finished cases. Diamond, SiC, GaN and ZnO were then set aside, as their barriers had been 0.6 to 1.2 eV off in separate checks of changing the contact, and on the other eleven it was 0.30 eV off, against 0.58 eV for predicting none, with barriers that were 0.16 eV too low on average, and nearly 0.4 eV on ZnS, ZnTe and CdTe. The difference between two contacts on one III–V crystal was worse than predicting none, and so was that between two nitrides or other such compounds on Si or Ge. On Ge, counting a later comparison, six of the seven contacts that were calculated under 0.35 eV measure 0.49 to 0.60. The ordered alloys, InAs, GaSb, AlSb, AlP, BP, BAs, BeTe, CdSe, the polar faces of CdS, compound contacts on any of these but Si and Ge, hole barriers, interface energies and the effect of changing the face are unchecked.", "properties": {"electron barrier": {"bar": "missed, with an error in a change of 0.42 eV, against a bar of 0.40 and 1.50 for predicting no change, once two partly finished cases are counted", "least_change_taken_as_resolved": "0.45 eV"}}, "failed": {"a barrier's change between two contacts on one III–V crystal": "an error in a change of 0.22 eV, against a bar of 0.40 and 0.17 for predicting no change", "a barrier's change between two nitrides or other such compounds on Si or Ge": "an error in a change of 0.36 eV, against a bar of 0.40 and 0.26 for predicting no change"}}, "notes": ["arsenic's chemical potential is against its layers as r²SCAN relaxed them, which lie much further apart than in grey arsenic", "every interface is clean and at 0 K; the search lets the outer 3 to 4 Å of each crystal mix, which for a reactive metal can take up most or all of the contact, as that may be only 11 Å thick", "the search is short and can miss the lowest arrangement, and the barriers have no image lowering or band bending", "the k-mesh is shifted to leave out the zone's centre, so states at a band's very edge aren't sampled; a negative barrier means that the Fermi level lies in the band, and its size is rough", "VASP supplied the band edges' small steps from the k-mesh to the true extrema, and the spin–orbit shift", "the two mixed elements' chemical potentials differ as the energies of formation of GaAs and GaP do, or as nearly as the contact allows", "Ga₂AsP is an ordered crystal, which stands for the alloy with equal parts"], "caution": "Some of these results are doubtful; see the notes after them.", "electron_barrier_eV": 0.91, "hole_barrier_eV": 0.9, "hse06_band_gap_eV": 1.81, "interface_energy_J_per_m2": 1.98, "interface_energy_with_no_reservoir_J_per_m2": 3.78, "values_are": "means over the cells", "cells_without_a_result": 0, "barrier_standard_error_eV": 0.08, "barrier_standard_error_is": "from the 0.14 eV by which such a contact's cells usually scatter", "chemical_potentials_against_the_elements_eV": {"Ga": -0.44, "As": -0.44, "P": -0.59, "Ti": -1.68, "B": -0.84}, "cells": [{"contact_face": "(0001)", "contact_strains_percent": [6.1, 2.1], "area_angstrom2": 77.2, "formula": "As25B72Ga45P25Ti45", "electron_barrier_eV": 0.79, "hole_barrier_eV": 1.01, "interface_energy_J_per_m2": 1.73, "rough_electron_barriers_at_the_semiconductors_upper_and_lower_faces_from_the_field_in_its_middle_eV": [0.7, 0.89], "k_mesh": [6, 2, 1], "largest_force_eV_per_angstrom": 0.053, "relaxation_settled": true, "thickest_mixed_layer_angstrom": 0.0, "contact_atoms": 117, "contact_atoms_over_3.6_angstrom_from_the_semiconductors": 87, "structure_from_the_learned_potential": {"lattice_angstrom": [[3.93, 3.931, 0.0], [-11.791, 7.861, 0.0], [4.36, -4.356, 41.426]], "species": ["Ti", "Ti", "Ti", "Ti", "Ti", "Ti", "Ti", "Ti", "Ti", "B", "B", "B", "B", "B", "B", "B", "B", "B", "B", "B", "B", "B", "B", "B", "B", "B", "B", "Ti", "Ti", "Ti", "Ti", "Ti", "Ti", "Ti", "Ti", "Ti", "P", "P", "P", "P", "P", "Ga", "Ga", "Ga", "Ga", "Ga", "As", "As", "As", "As", "As", "Ga", "Ga", "Ga", "Ga", "Ga", "P", "P", "P", "P", "P", "Ga", "Ga", "Ga", "Ga", "Ga", "As", "As", "As", "As", "As", "Ga", "Ga", "Ga", "Ga", "Ga", "P", "P", "P", "P", "P", "Ga", "Ga", "Ga", "Ga", "Ga", "As", "As", "As", "As", "As", "Ga", "Ga", "Ga", "Ga", "Ga", "P", "P", "P", "P", "P", "Ga", "Ga", "Ga", "Ga", "Ga", "As", "As", "As", "As", "As", "Ga", "Ga", "Ga", "Ga", "Ga", "P", "P", "P", "P", "P", "Ga", "Ga", "Ga", "Ga", "Ga", "As", "As", "As", "As", "As", "Ti", "Ti", "Ti", "Ti", "Ti", "Ti", "Ti", "Ti", "Ti", "B", "B", "B", "B", "B", "B", "B", "B", "B", "B", "B", "B", "B", "B", "B", "B", "B", "B", "Ti", "Ti", "Ti", "Ti", "Ti", "Ti", "Ti", "Ti", "Ti", "B", "B", "B", "B", "B", "B", "B", "B", "B", "B", "B", "B", "B", "B", "B", "B", "B", "B", "Ti", "Ti", "Ti", "Ti", "Ti", "Ti", "Ti", "Ti", "Ti", "B", "B", "B", "B", "B", "B", "B", "B", "B", "B", "B", "B", "B", "B", "B", "B", "B", "B"], "cartesian_positions_angstrom": [[-5.875, 5.873, -17.442], [-2.818, 6.744, -17.44], [-5.0, 8.933, -17.439], [-8.058, 8.057, -17.436], [-3.691, 3.69, -17.438], [-7.188, 11.114, -17.433], [-0.63, 4.564, -17.433], [1.551, 2.378, -17.43], [-1.508, 1.509, -17.43], [-6.308, 7.626, -15.866], [-5.442, 4.12, -15.868], [-9.805, 8.48, -15.857], [-1.942, 3.269, -15.857], [-3.25, 8.493, -15.844], [-4.569, 7.184, -15.845], [1.122, 4.13, -15.838], [2.852, 3.69, -15.837], [-2.383, 4.992, -15.837], [-9.365, 6.754, -15.833], [-4.134, 5.432, -15.829], [-6.75, 9.365, -15.826], [-1.068, 6.312, -15.828], [-7.616, 6.313, -15.826], [0.233, 1.066, -15.814], [-0.189, 2.822, -15.814], [-8.495, 9.797, -15.814], [0.677, 5.882, -15.815], [-2.803, 6.745, -14.367], [-5.013, 8.921, -14.367], [-7.192, 11.129, -14.344], [-0.617, 4.548, -14.338], [-5.873, 5.874, -14.33], [1.582, 2.328, -14.315], [-1.539, 1.564, -14.314], [-3.719, 3.706, -14.307], [-8.031, 8.044, -14.302], [-6.006, 7.661, -12.549], [-5.782, 4.099, -12.548], [-9.845, 8.226, -12.533], [-1.936, 3.565, -12.531], [1.958, 3.922, -12.507], [-3.929, 7.859, -11.27], [-0.01, 0.029, -11.149], [-7.905, 7.895, -11.142], [-3.886, 3.888, -11.143], [0.011, 3.901, -11.138], [-3.893, 5.907, -9.795], [-7.898, 5.879, -9.792], [-7.828, 9.849, -9.727], [-0.03, 5.872, -9.719], [-0.0, 1.961, -9.697], [-5.895, 5.894, -8.37], [-9.804, 9.829, -8.295], [-1.984, 1.958, -8.29], [-5.88, 9.813, -8.282], [-1.982, 5.908, -8.282], [-9.817, 7.858, -6.959], [-5.897, 3.951, -6.971], [-5.895, 7.836, -6.972], [1.965, 3.927, -6.951], [-1.974, 3.93, -6.958], [-7.861, 7.862, -5.61], [-3.93, 3.931, -5.61], [-3.93, 7.862, -5.61], [0.0, 0.0, -5.61], [0.0, 3.931, -5.61], [-7.861, 9.827, -4.171], [-3.93, 5.896, -4.171], [-7.861, 5.896, -4.171], [0.0, 1.965, -4.171], [0.0, 5.896, -4.171], [-9.826, 9.827, -2.731], [-5.896, 5.896, -2.731], [-5.896, 9.827, -2.731], [-1.965, 1.965, -2.731], [-1.965, 5.896, -2.731], [-9.826, 7.862, -1.39], [-5.896, 3.931, -1.39], [-5.896, 7.862, -1.39], [1.965, 3.931, -1.39], [-1.965, 3.931, -1.39], [-7.861, 7.862, -0.048], [-3.93, 3.931, -0.048], [-3.93, 7.862, -0.048], [0.0, 0.0, -0.048], [0.0, 3.931, -0.048], [-7.861, 9.827, 1.39], [-3.93, 5.896, 1.39], [-7.861, 5.896, 1.39], [0.0, 1.965, 1.39], [0.0, 5.896, 1.39], [-9.826, 9.827, 2.83], [-5.896, 5.896, 2.83], [-5.896, 9.827, 2.83], [-1.965, 1.965, 2.83], [-1.965, 5.896, 2.83], [-9.826, 7.862, 4.172], [-5.896, 3.931, 4.172], [-5.896, 7.862, 4.172], [1.965, 3.931, 4.172], [-1.965, 3.931, 4.172], [-7.861, 7.862, 5.513], [-3.93, 3.931, 5.513], [-3.93, 7.862, 5.513], [0.0, 0.0, 5.513], [0.0, 3.931, 5.513], [-7.86, 9.82, 6.955], [-3.948, 5.897, 6.966], [-7.845, 5.894, 6.967], [0.0, 1.964, 6.951], [-0.002, 5.901, 6.955], [-1.974, 5.911, 8.374], [-1.963, 1.98, 8.379], [-9.828, 9.811, 8.381], [-5.889, 9.814, 8.375], [-5.896, 5.896, 8.435], [1.963, 3.93, 9.703], [-1.954, 3.956, 9.722], [-9.843, 7.835, 9.728], [-1.967, 7.834, 9.775], [-5.895, 7.887, 9.774], [0.013, 3.916, 11.038], [-0.02, 0.021, 11.044], [-7.892, 7.877, 11.052], [-3.9, 3.912, 11.053], [-3.931, 7.86, 11.119], [0.009, 1.971, 12.528], [0.284, 5.881, 12.545], [-8.121, 9.837, 12.548], [-7.696, 5.963, 12.563], [-4.065, 5.825, 12.565], [-8.059, 8.033, 14.448], [-3.715, 3.736, 14.449], [-1.576, 1.546, 14.455], [1.6, 2.359, 14.456], [-5.883, 5.884, 14.467], [-0.646, 4.556, 14.483], [-7.194, 11.139, 14.49], [-5.036, 8.951, 14.504], [-2.799, 6.75, 14.507], [1.099, 4.13, 15.953], [2.854, 3.708, 15.954], [-1.962, 3.263, 15.96], [-9.806, 8.506, 15.962], [-6.326, 7.623, 15.972], [-2.392, 5.011, 15.974], [-0.208, 2.817, 15.97], [-5.44, 4.148, 15.974], [0.231, 1.09, 15.971], [-9.375, 6.758, 15.974], [-4.572, 7.192, 15.978], [-3.263, 8.51, 15.979], [-6.769, 9.374, 15.981], [-1.068, 6.326, 15.981], [0.652, 5.884, 15.988], [-8.49, 9.816, 15.989], [-7.638, 6.314, 15.997], [-4.129, 5.456, 15.997], [-1.518, 1.518, 17.57], [1.542, 2.39, 17.571], [-0.642, 4.571, 17.574], [-7.194, 11.129, 17.574], [-3.699, 3.702, 17.579], [-5.012, 8.94, 17.58], [-2.823, 6.76, 17.58], [-8.067, 8.067, 17.58], [-5.883, 5.885, 17.583], [-6.759, 9.377, 19.18], [-7.632, 6.319, 19.183], [2.849, 3.698, 19.174], [-9.816, 8.503, 19.176], [0.666, 5.882, 19.178], [-0.207, 2.825, 19.175], [-5.448, 4.135, 19.181], [-2.391, 5.009, 19.179], [-4.574, 7.193, 19.182], [-9.374, 6.76, 19.18], [-6.317, 7.634, 19.182], [0.234, 1.083, 19.176], [-8.501, 9.817, 19.178], [-1.949, 3.266, 19.176], [1.108, 4.139, 19.174], [-4.133, 5.45, 19.183], [-1.075, 6.323, 19.179], [-3.26, 8.508, 19.183], [-7.192, 11.126, 20.782], [-8.065, 8.068, 20.784], [-1.514, 1.517, 20.78], [1.543, 2.391, 20.78], [-3.698, 3.701, 20.783], [-0.641, 4.574, 20.782], [-5.881, 5.885, 20.786], [-2.824, 6.759, 20.786], [-5.008, 8.942, 20.786], [-6.757, 9.377, 22.39], [-7.631, 6.319, 22.392], [2.851, 3.699, 22.382], [-9.814, 8.502, 22.386], [0.666, 5.883, 22.386], [-0.207, 2.826, 22.383], [-5.447, 4.136, 22.388], [-2.391, 5.009, 22.388], [-4.574, 7.194, 22.39], [-9.373, 6.76, 22.387], [-6.315, 7.634, 22.39], [0.235, 1.082, 22.385], [-8.499, 9.817, 22.387], [-1.949, 3.266, 22.383], [1.108, 4.139, 22.383], [-4.132, 5.45, 22.391], [-1.076, 6.324, 22.388], [-3.259, 8.508, 22.392]]}, "structure_relaxed_in_r2scan": {"lattice_angstrom": [[3.93, 3.931, 0.0], [-11.791, 7.861, 0.0], [4.362, -4.361, 41.345]], "species": ["Ti", "Ti", "Ti", "Ti", "Ti", "Ti", "Ti", "Ti", "Ti", "B", "B", "B", "B", "B", "B", "B", "B", "B", "B", "B", "B", "B", "B", "B", "B", "B", "B", "Ti", "Ti", "Ti", "Ti", "Ti", "Ti", "Ti", "Ti", "Ti", "P", "P", "P", "P", "P", "Ga", "Ga", "Ga", "Ga", "Ga", "As", "As", "As", "As", "As", "Ga", "Ga", "Ga", "Ga", "Ga", "P", "P", "P", "P", "P", "Ga", "Ga", "Ga", "Ga", "Ga", "As", "As", "As", "As", "As", "Ga", "Ga", "Ga", "Ga", "Ga", "P", "P", "P", "P", "P", "Ga", "Ga", "Ga", "Ga", "Ga", "As", "As", "As", "As", "As", "Ga", "Ga", "Ga", "Ga", "Ga", "P", "P", "P", "P", "P", "Ga", "Ga", "Ga", "Ga", "Ga", "As", "As", "As", "As", "As", "Ga", "Ga", "Ga", "Ga", "Ga", "P", "P", "P", "P", "P", "Ga", "Ga", "Ga", "Ga", "Ga", "As", "As", "As", "As", "As", "Ti", "Ti", "Ti", "Ti", "Ti", "Ti", "Ti", "Ti", "Ti", "B", "B", "B", "B", "B", "B", "B", "B", "B", "B", "B", "B", "B", "B", "B", "B", "B", "B", "Ti", "Ti", "Ti", "Ti", "Ti", "Ti", "Ti", "Ti", "Ti", "B", "B", "B", "B", "B", "B", "B", "B", "B", "B", "B", "B", "B", "B", "B", "B", "B", "B", "Ti", "Ti", "Ti", "Ti", "Ti", "Ti", "Ti", "Ti", "Ti", "B", "B", "B", "B", "B", "B", "B", "B", "B", "B", "B", "B", "B", "B", "B", "B", "B", "B"], "cartesian_positions_angstrom": [[-5.876, 5.879, -17.425], [-2.818, 6.748, -17.417], [-5.004, 8.939, -17.418], [-8.06, 8.058, -17.415], [-3.694, 3.698, -17.415], [-7.192, 11.118, -17.41], [-0.63, 4.569, -17.408], [1.55, 2.382, -17.412], [-1.512, 1.514, -17.412], [-6.306, 7.632, -15.856], [-5.447, 4.125, -15.854], [-9.811, 8.482, -15.842], [-1.942, 3.274, -15.841], [-3.248, 8.504, -15.827], [-4.575, 7.184, -15.828], [1.125, 4.137, -15.819], [2.844, 3.69, -15.817], [-2.388, 4.999, -15.822], [-9.365, 6.758, -15.823], [-4.135, 5.44, -15.811], [-6.755, 9.368, -15.815], [-1.068, 6.319, -15.811], [-7.619, 6.317, -15.81], [0.232, 1.072, -15.803], [-0.194, 2.824, -15.802], [-8.498, 9.799, -15.799], [0.674, 5.889, -15.797], [-2.796, 6.771, -14.361], [-5.029, 8.917, -14.36], [-7.181, 11.139, -14.336], [-0.638, 4.545, -14.329], [-5.877, 5.882, -14.33], [1.574, 2.331, -14.311], [-1.536, 1.565, -14.309], [-3.72, 3.721, -14.295], [-8.036, 8.04, -14.295], [-6.025, 7.667, -12.538], [-5.756, 4.107, -12.538], [-9.863, 8.266, -12.53], [-1.914, 3.496, -12.528], [1.959, 3.918, -12.491], [-3.927, 7.858, -11.301], [-0.004, 0.016, -11.152], [-7.929, 7.9, -11.16], [-3.85, 3.883, -11.163], [0.004, 3.914, -11.142], [-3.892, 5.907, -9.799], [-7.894, 5.878, -9.797], [-7.835, 9.841, -9.711], [-0.023, 5.88, -9.706], [0.001, 1.962, -9.695], [-5.893, 5.894, -8.369], [-9.812, 9.826, -8.285], [-1.976, 1.962, -8.283], [-5.876, 9.807, -8.284], [-1.983, 5.914, -8.282], [-9.818, 7.853, -6.95], [-5.898, 3.953, -6.962], [-5.893, 7.838, -6.964], [1.966, 3.929, -6.941], [-1.972, 3.937, -6.95], [-7.861, 7.862, -5.61], [-3.93, 3.931, -5.61], [-3.93, 7.862, -5.61], [0.0, 0.0, -5.61], [0.0, 3.931, -5.61], [-7.861, 9.827, -4.171], [-3.93, 5.896, -4.171], [-7.861, 5.896, -4.171], [0.0, 1.965, -4.171], [0.0, 5.896, -4.171], [-9.826, 9.827, -2.731], [-5.896, 5.896, -2.731], [-5.896, 9.827, -2.731], [-1.965, 1.965, -2.731], [-1.965, 5.896, -2.731], [-9.826, 7.862, -1.39], [-5.896, 3.931, -1.39], [-5.896, 7.862, -1.39], [1.965, 3.931, -1.39], [-1.965, 3.931, -1.39], [-7.861, 7.862, -0.048], [-3.93, 3.931, -0.048], [-3.93, 7.862, -0.048], [0.0, 0.0, -0.048], [0.0, 3.931, -0.048], [-7.861, 9.827, 1.39], [-3.93, 5.896, 1.39], [-7.861, 5.896, 1.39], [0.0, 1.965, 1.39], [0.0, 5.896, 1.39], [-9.826, 9.827, 2.83], [-5.896, 5.896, 2.83], [-5.896, 9.827, 2.83], [-1.965, 1.965, 2.83], [-1.965, 5.896, 2.83], [-9.826, 7.862, 4.172], [-5.896, 3.931, 4.172], [-5.896, 7.862, 4.172], [1.965, 3.931, 4.172], [-1.965, 3.931, 4.172], [-7.861, 7.862, 5.513], [-3.93, 3.931, 5.513], [-3.93, 7.862, 5.513], [0.0, 0.0, 5.513], [0.0, 3.931, 5.513], [-7.858, 9.822, 6.955], [-3.948, 5.898, 6.964], [-7.842, 5.894, 6.965], [0.001, 1.965, 6.951], [-0.001, 5.901, 6.955], [-1.975, 5.908, 8.385], [-1.962, 1.974, 8.393], [-9.827, 9.816, 8.394], [-5.885, 9.814, 8.386], [-5.894, 5.895, 8.45], [1.967, 3.93, 9.724], [-1.954, 3.955, 9.727], [-9.836, 7.836, 9.73], [-1.965, 7.832, 9.787], [-5.892, 7.889, 9.787], [0.011, 3.925, 11.07], [-0.009, 0.005, 11.076], [-7.892, 7.889, 11.082], [-3.894, 3.898, 11.084], [-3.928, 7.86, 11.159], [0.01, 1.969, 12.536], [0.347, 5.878, 12.566], [-8.193, 9.836, 12.567], [-7.681, 5.98, 12.575], [-4.092, 5.808, 12.575], [-8.049, 8.04, 14.468], [-3.719, 3.731, 14.469], [-1.569, 1.537, 14.478], [1.594, 2.372, 14.48], [-5.884, 5.884, 14.499], [-0.629, 4.569, 14.496], [-7.206, 11.128, 14.497], [-5.016, 8.963, 14.521], [-2.815, 6.74, 14.522], [1.103, 4.132, 15.964], [2.854, 3.707, 15.965], [-1.961, 3.262, 15.96], [-9.804, 8.508, 15.961], [-6.323, 7.626, 15.973], [-2.39, 5.008, 15.976], [-0.21, 2.812, 15.977], [-5.442, 4.145, 15.975], [0.236, 1.096, 15.976], [-9.375, 6.762, 15.978], [-4.574, 7.189, 15.983], [-3.26, 8.512, 15.983], [-6.764, 9.374, 15.986], [-1.069, 6.327, 15.987], [0.653, 5.88, 15.996], [-8.487, 9.821, 15.997], [-7.638, 6.312, 16.007], [-4.127, 5.459, 16.006], [-1.516, 1.52, 17.573], [1.543, 2.39, 17.574], [-0.641, 4.57, 17.573], [-7.193, 11.131, 17.573], [-3.7, 3.702, 17.577], [-5.011, 8.943, 17.578], [-2.822, 6.758, 17.578], [-8.064, 8.067, 17.577], [-5.882, 5.885, 17.585], [-6.758, 9.378, 19.17], [-7.632, 6.32, 19.169], [2.85, 3.699, 19.165], [-9.814, 8.504, 19.165], [0.666, 5.882, 19.166], [-0.207, 2.825, 19.164], [-5.447, 4.137, 19.168], [-2.389, 5.009, 19.168], [-4.574, 7.194, 19.172], [-9.374, 6.761, 19.17], [-6.317, 7.634, 19.168], [0.234, 1.083, 19.165], [-8.499, 9.819, 19.166], [-1.95, 3.266, 19.164], [1.108, 4.139, 19.164], [-4.132, 5.451, 19.169], [-1.075, 6.323, 19.169], [-3.26, 8.507, 19.172], [-7.193, 11.127, 20.755], [-8.064, 8.067, 20.757], [-1.514, 1.518, 20.753], [1.544, 2.39, 20.754], [-3.698, 3.701, 20.755], [-0.642, 4.574, 20.754], [-5.881, 5.885, 20.759], [-2.825, 6.758, 20.757], [-5.009, 8.944, 20.758], [-6.756, 9.378, 22.347], [-7.63, 6.32, 22.347], [2.85, 3.698, 22.341], [-9.813, 8.503, 22.342], [0.667, 5.883, 22.342], [-0.206, 2.825, 22.339], [-5.448, 4.135, 22.345], [-2.391, 5.01, 22.343], [-4.575, 7.193, 22.347], [-9.372, 6.761, 22.345], [-6.315, 7.634, 22.346], [0.235, 1.082, 22.342], [-8.498, 9.818, 22.343], [-1.948, 3.267, 22.341], [1.108, 4.14, 22.339], [-4.134, 5.449, 22.346], [-1.076, 6.324, 22.342], [-3.26, 8.507, 22.347]]}}, {"contact_face": "(10-10)", "contact_strains_percent": [2.7, -3.6], "area_angstrom2": 77.2, "formula": "As23B80Ga45P27Ti48", "electron_barrier_eV": 0.93, "hole_barrier_eV": 0.87, "interface_energy_J_per_m2": 2.16, "k_mesh": [4, 4, 1], "largest_force_eV_per_angstrom": 0.112, "relaxation_settled": true, "thickest_mixed_layer_angstrom": 0.0, "contact_atoms": 128, "contact_atoms_over_3.6_angstrom_from_the_semiconductors": 83, "structure_from_the_learned_potential": {"lattice_angstrom": [[-7.861, 3.931, 0.0], [-3.93, -7.861, 0.0], [0.204, 0.226, 41.111]], "species": ["Ti", "Ti", "Ti", "Ti", "Ti", "Ti", "Ti", "Ti", "B", "B", "B", "B", "B", "B", "B", "B", "B", "B", "B", "B", "B", "B", "B", "B", "Ti", "Ti", "Ti", "Ti", "Ti", "Ti", "Ti", "Ti", "P", "P", "P", "P", "P", "Ga", "Ga", "Ga", "Ga", "Ga", "As", "As", "As", "As", "As", "Ga", "Ga", "Ga", "Ga", "Ga", "P", "P", "P", "P", "P", "Ga", "Ga", "Ga", "Ga", "Ga", "As", "As", "As", "As", "As", "Ga", "Ga", "Ga", "Ga", "Ga", "P", "P", "P", "P", "P", "Ga", "Ga", "Ga", "Ga", "Ga", "As", "As", "As", "As", "As", "Ga", "Ga", "Ga", "Ga", "Ga", "P", "P", "P", "P", "P", "Ga", "Ga", "Ga", "Ga", "Ga", "As", "As", "As", "As", "As", "Ga", "Ga", "Ga", "Ga", "Ga", "P", "P", "P", "P", "P", "Ga", "Ga", "Ga", "Ga", "Ga", "As", "As", "As", "P", "P", "Ti", "Ti", "Ti", "Ti", "Ti", "Ti", "Ti", "Ti", "B", "B", "B", "B", "B", "B", "B", "B", "B", "B", "B", "B", "B", "B", "B", "B", "Ti", "Ti", "Ti", "Ti", "Ti", "Ti", "Ti", "Ti", "B", "B", "B", "B", "B", "B", "B", "B", "B", "B", "B", "B", "B", "B", "B", "B", "Ti", "Ti", "Ti", "Ti", "Ti", "Ti", "Ti", "Ti", "B", "B", "B", "B", "B", "B", "B", "B", "B", "B", "B", "B", "B", "B", "B", "B", "Ti", "Ti", "Ti", "Ti", "Ti", "Ti", "Ti", "Ti", "B", "B", "B", "B", "B", "B", "B", "B", "B", "B", "B", "B", "B", "B", "B", "B"], "cartesian_positions_angstrom": [[-1.16, -2.092, -16.688], [-4.107, -3.069, -16.684], [-7.052, -4.061, -16.68], [-8.037, -1.108, -16.68], [-5.089, -0.127, -16.679], [-2.143, 0.859, -16.675], [-6.074, 2.822, -16.673], [-3.125, -6.023, -16.671], [-2.134, -4.05, -15.805], [-3.137, -1.109, -15.804], [-6.056, -2.088, -15.8], [-7.066, 0.852, -15.8], [-4.094, 1.84, -15.796], [-0.178, -0.126, -15.797], [-5.102, -5.04, -15.795], [-9.025, -3.08, -15.791], [-1.648, -0.618, -14.978], [-7.536, -2.598, -14.974], [-3.622, -4.533, -14.974], [-5.583, 1.343, -14.954], [-8.532, 0.374, -14.946], [-10.504, -3.572, -14.939], [-4.6, -1.598, -14.91], [-6.56, -5.534, -14.899], [-2.622, -2.563, -14.117], [-3.621, 0.351, -14.082], [-4.609, -6.515, -14.085], [-7.567, 2.309, -14.084], [-5.578, -3.565, -14.076], [-8.511, -4.56, -14.076], [-9.481, -1.579, -14.068], [-6.59, -0.606, -14.056], [-7.502, -2.568, -12.965], [-3.57, -4.484, -12.941], [-5.54, 1.317, -12.918], [-10.442, -3.555, -12.905], [-1.775, -0.606, -12.83], [-7.786, -0.085, -11.551], [-3.879, -0.016, -11.338], [-0.181, -0.019, -11.069], [-7.111, -3.926, -10.937], [-4.642, -3.92, -10.867], [-7.848, 1.833, -9.853], [-3.918, 1.914, -9.797], [-7.817, -1.888, -9.77], [-3.941, -1.903, -9.749], [-3.972, -5.91, -9.66], [-5.906, 1.978, -8.356], [-1.932, -1.995, -8.346], [-9.78, -1.984, -8.316], [-5.9, -1.896, -8.268], [-5.949, -5.942, -8.24], [-9.823, -3.943, -6.976], [-1.964, -3.942, -6.977], [-5.901, -3.918, -6.963], [-5.892, 0.048, -6.944], [-1.968, -0.05, -6.946], [-7.861, -3.931, -5.61], [-7.861, 0.0, -5.61], [-3.93, -3.931, -5.61], [-3.93, 0.0, -5.61], [0.0, 0.0, -5.61], [-7.861, -1.965, -4.171], [-7.861, 1.965, -4.171], [-3.93, -1.965, -4.171], [-3.93, 1.965, -4.171], [-3.93, -5.896, -4.171], [-9.826, -1.965, -2.731], [-1.965, -1.965, -2.731], [-5.896, -1.965, -2.731], [-5.896, 1.965, -2.731], [-5.896, -5.896, -2.731], [-9.826, -3.931, -1.39], [-1.965, -3.931, -1.39], [-5.896, -3.931, -1.39], [-5.896, 0.0, -1.39], [-1.965, 0.0, -1.39], [-7.861, -3.931, -0.048], [-7.861, 0.0, -0.048], [-3.93, -3.931, -0.048], [-3.93, 0.0, -0.048], [0.0, 0.0, -0.048], [-7.861, -1.965, 1.39], [-7.861, 1.965, 1.39], [-3.93, -1.965, 1.39], [-3.93, 1.965, 1.39], [-3.93, -5.896, 1.39], [-9.826, -1.965, 2.83], [-1.965, -1.965, 2.83], [-5.896, -1.965, 2.83], [-5.896, 1.965, 2.83], [-5.896, -5.896, 2.83], [-9.826, -3.931, 4.172], [-1.965, -3.931, 4.172], [-5.896, -3.931, 4.172], [-5.896, 0.0, 4.172], [-1.965, 0.0, 4.172], [-7.861, -3.931, 5.513], [-7.861, 0.0, 5.513], [-3.93, -3.931, 5.513], [-3.93, 0.0, 5.513], [0.0, 0.0, 5.513], [-7.846, -1.977, 6.975], [-7.903, 1.954, 6.935], [-3.891, -1.964, 6.969], [-3.949, 1.972, 6.975], [-3.918, -5.886, 6.936], [-5.968, 1.95, 8.364], [-5.876, -5.872, 8.365], [-5.847, -2.004, 8.384], [-9.831, -1.946, 8.392], [-1.941, -1.961, 8.454], [-10.031, -3.941, 9.715], [-5.956, -0.031, 9.72], [-1.832, 0.063, 9.753], [-5.765, -3.953, 9.789], [-2.008, -3.937, 9.803], [-7.923, -4.032, 10.708], [-3.893, 0.115, 10.864], [-7.912, -0.309, 11.144], [-3.961, -7.167, 11.399], [-3.831, -4.193, 11.444], [-7.685, -5.796, 12.436], [-8.931, -2.665, 12.577], [-5.802, -1.972, 12.614], [-2.787, -1.009, 12.778], [-6.891, 1.204, 12.797], [-3.06, -5.787, 13.863], [-4.865, 0.116, 13.883], [-7.829, -0.846, 13.929], [-5.814, -6.791, 13.957], [-9.786, -4.798, 13.956], [-3.862, -2.907, 13.955], [-6.878, -3.839, 13.957], [-8.793, 2.077, 14.004], [-9.796, 0.086, 14.78], [-5.861, -1.872, 14.779], [-8.835, -2.829, 14.798], [-4.905, -4.821, 14.803], [-2.924, -0.889, 14.81], [-11.762, -3.828, 14.821], [-6.848, 1.083, 14.819], [-7.826, -5.798, 14.849], [-7.351, -2.352, 15.638], [-10.307, -3.322, 15.645], [-4.392, -1.383, 15.64], [-5.368, 1.575, 15.648], [-6.359, -5.31, 15.661], [-3.415, -4.338, 15.662], [-8.334, 0.583, 15.673], [-1.439, -0.386, 15.678], [-6.357, -0.394, 16.526], [-8.33, -4.319, 16.532], [-5.382, -3.341, 16.532], [-3.411, 0.591, 16.534], [-9.313, -1.374, 16.534], [-2.43, -2.365, 16.542], [-7.338, 2.56, 16.544], [-4.398, -6.288, 16.552], [-10.293, -3.332, 17.429], [-6.361, -5.306, 17.436], [-1.45, -0.393, 17.439], [-8.324, 0.587, 17.432], [-5.379, 1.57, 17.428], [-4.395, -1.377, 17.417], [-3.414, -4.326, 17.434], [-7.345, -2.353, 17.418], [-11.765, -3.829, 18.302], [-7.836, -5.797, 18.298], [-2.924, -0.886, 18.298], [-9.8, 0.097, 18.302], [-6.851, 1.081, 18.298], [-5.87, -1.867, 18.291], [-4.889, -4.814, 18.303], [-8.818, -2.844, 18.295], [-8.816, 2.064, 19.174], [-4.887, 0.099, 19.165], [-3.905, -2.848, 19.171], [-10.782, -1.866, 19.176], [-7.833, -0.884, 19.17], [-6.853, -3.829, 19.168], [-5.871, -6.779, 19.175], [-9.799, -4.812, 19.169], [-11.764, -3.831, 20.053], [-7.836, -5.796, 20.05], [-2.923, -0.884, 20.05], [-9.799, 0.098, 20.051], [-6.851, 1.082, 20.05], [-5.87, -1.866, 20.046], [-4.888, -4.813, 20.053], [-8.816, -2.848, 20.05], [-1.448, -0.391, 20.923], [-5.378, 1.574, 20.921], [-4.397, -1.374, 20.919], [-3.414, -4.322, 20.923], [-8.325, 0.59, 20.922], [-7.344, -2.357, 20.922], [-6.362, -5.305, 20.923], [-10.29, -3.34, 20.924], [-2.43, -2.356, 21.796], [-6.36, -0.392, 21.796], [-5.378, -3.339, 21.796], [-4.394, -6.287, 21.801], [-9.308, -1.375, 21.8], [-8.326, -4.322, 21.799], [-3.413, 0.592, 21.796], [-7.342, 2.557, 21.8], [-1.447, -0.39, 22.675], [-5.377, 1.572, 22.674], [-4.397, -1.374, 22.669], [-3.414, -4.321, 22.674], [-8.325, 0.59, 22.672], [-7.343, -2.358, 22.676], [-6.36, -5.306, 22.674], [-10.29, -3.34, 22.677], [-2.924, -0.881, 23.537], [-6.849, 1.081, 23.541], [-5.868, -1.865, 23.542], [-4.887, -4.812, 23.544], [-9.801, 0.099, 23.539], [-8.818, -2.85, 23.55], [-7.834, -5.797, 23.545], [-11.764, -3.829, 23.544]]}, "structure_relaxed_in_r2scan": {"lattice_angstrom": [[-7.861, 3.931, 0.0], [-3.93, -7.861, 0.0], [0.206, 0.239, 41.117]], "species": ["Ti", "Ti", "Ti", "Ti", "Ti", "Ti", "Ti", "Ti", "B", "B", "B", "B", "B", "B", "B", "B", "B", "B", "B", "B", "B", "B", "B", "B", "Ti", "Ti", "Ti", "Ti", "Ti", "Ti", "Ti", "Ti", "P", "P", "P", "P", "P", "Ga", "Ga", "Ga", "Ga", "Ga", "As", "As", "As", "As", "As", "Ga", "Ga", "Ga", "Ga", "Ga", "P", "P", "P", "P", "P", "Ga", "Ga", "Ga", "Ga", "Ga", "As", "As", "As", "As", "As", "Ga", "Ga", "Ga", "Ga", "Ga", "P", "P", "P", "P", "P", "Ga", "Ga", "Ga", "Ga", "Ga", "As", "As", "As", "As", "As", "Ga", "Ga", "Ga", "Ga", "Ga", "P", "P", "P", "P", "P", "Ga", "Ga", "Ga", "Ga", "Ga", "As", "As", "As", "As", "As", "Ga", "Ga", "Ga", "Ga", "Ga", "P", "P", "P", "P", "P", "Ga", "Ga", "Ga", "Ga", "Ga", "As", "As", "As", "P", "P", "Ti", "Ti", "Ti", "Ti", "Ti", "Ti", "Ti", "Ti", "B", "B", "B", "B", "B", "B", "B", "B", "B", "B", "B", "B", "B", "B", "B", "B", "Ti", "Ti", "Ti", "Ti", "Ti", "Ti", "Ti", "Ti", "B", "B", "B", "B", "B", "B", "B", "B", "B", "B", "B", "B", "B", "B", "B", "B", "Ti", "Ti", "Ti", "Ti", "Ti", "Ti", "Ti", "Ti", "B", "B", "B", "B", "B", "B", "B", "B", "B", "B", "B", "B", "B", "B", "B", "B", "Ti", "Ti", "Ti", "Ti", "Ti", "Ti", "Ti", "Ti", "B", "B", "B", "B", "B", "B", "B", "B", "B", "B", "B", "B", "B", "B", "B", "B"], "cartesian_positions_angstrom": [[-1.162, -2.107, -16.69], [-4.103, -3.082, -16.679], [-7.052, -4.073, -16.678], [-8.036, -1.12, -16.683], [-5.09, -0.136, -16.675], [-2.141, 0.846, -16.678], [-6.074, 2.803, -16.68], [-3.125, -6.031, -16.678], [-2.135, -4.068, -15.813], [-3.133, -1.116, -15.804], [-6.059, -2.099, -15.797], [-7.061, 0.837, -15.797], [-4.098, 1.824, -15.794], [-0.181, -0.135, -15.806], [-5.096, -5.052, -15.804], [-9.017, -3.086, -15.805], [-1.654, -0.626, -14.972], [-7.533, -2.602, -14.972], [-3.616, -4.56, -14.982], [-5.577, 1.328, -14.93], [-8.536, 0.359, -14.938], [-10.496, -3.58, -14.961], [-4.598, -1.61, -14.91], [-6.559, -5.544, -14.907], [-2.624, -2.588, -14.136], [-3.624, 0.341, -14.055], [-4.588, -6.519, -14.091], [-7.548, 2.321, -14.126], [-5.564, -3.578, -14.108], [-8.523, -4.572, -14.093], [-9.491, -1.605, -14.074], [-6.606, -0.624, -14.031], [-7.477, -2.612, -12.977], [-3.58, -4.492, -12.955], [-5.558, 1.33, -12.912], [-10.451, -3.563, -12.915], [-1.709, -0.657, -12.914], [-7.72, -0.064, -11.511], [-3.89, 0.028, -11.368], [-0.115, 0.019, -11.062], [-7.139, -3.884, -10.884], [-4.682, -3.923, -10.89], [-7.843, 1.866, -9.838], [-3.928, 1.931, -9.778], [-7.84, -1.868, -9.717], [-3.946, -1.89, -9.786], [-3.974, -5.886, -9.639], [-5.908, 1.989, -8.332], [-1.948, -1.985, -8.357], [-9.8, -1.97, -8.283], [-5.886, -1.885, -8.267], [-5.949, -5.939, -8.226], [-9.828, -3.931, -6.955], [-1.967, -3.922, -6.965], [-5.898, -3.913, -6.956], [-5.889, 0.052, -6.933], [-1.969, -0.049, -6.942], [-7.861, -3.931, -5.61], [-7.861, 0.0, -5.61], [-3.93, -3.931, -5.61], [-3.93, 0.0, -5.61], [0.0, 0.0, -5.61], [-7.861, -1.965, -4.171], [-7.861, 1.965, -4.171], [-3.93, -1.965, -4.171], [-3.93, 1.965, -4.171], [-3.93, -5.896, -4.171], [-9.826, -1.965, -2.731], [-1.965, -1.965, -2.731], [-5.896, -1.965, -2.731], [-5.896, 1.965, -2.731], [-5.896, -5.896, -2.731], [-9.826, -3.931, -1.39], [-1.965, -3.931, -1.39], [-5.896, -3.931, -1.39], [-5.896, 0.0, -1.39], [-1.965, 0.0, -1.39], [-7.861, -3.931, -0.048], [-7.861, 0.0, -0.048], [-3.93, -3.931, -0.048], [-3.93, 0.0, -0.048], [0.0, 0.0, -0.048], [-7.861, -1.965, 1.39], [-7.861, 1.965, 1.39], [-3.93, -1.965, 1.39], [-3.93, 1.965, 1.39], [-3.93, -5.896, 1.39], [-9.826, -1.965, 2.83], [-1.965, -1.965, 2.83], [-5.896, -1.965, 2.83], [-5.896, 1.965, 2.83], [-5.896, -5.896, 2.83], [-9.826, -3.931, 4.172], [-1.965, -3.931, 4.172], [-5.896, -3.931, 4.172], [-5.896, 0.0, 4.172], [-1.965, 0.0, 4.172], [-7.861, -3.931, 5.513], [-7.861, 0.0, 5.513], [-3.93, -3.931, 5.513], [-3.93, 0.0, 5.513], [0.0, 0.0, 5.513], [-7.849, -1.978, 6.963], [-7.91, 1.959, 6.932], [-3.884, -1.966, 6.958], [-3.954, 1.975, 6.968], [-3.925, -5.886, 6.939], [-5.974, 1.962, 8.357], [-5.891, -5.857, 8.376], [-5.846, -2.012, 8.367], [-9.83, -1.944, 8.396], [-1.945, -1.968, 8.467], [-10.035, -3.94, 9.715], [-5.94, -0.031, 9.664], [-1.88, 0.071, 9.746], [-5.768, -3.932, 9.801], [-1.982, -3.945, 9.808], [-7.932, -4.026, 10.721], [-3.938, 0.097, 10.897], [-7.847, -0.348, 11.108], [-4.009, -7.138, 11.342], [-3.804, -4.235, 11.451], [-7.646, -5.79, 12.439], [-8.973, -2.673, 12.59], [-5.818, -1.972, 12.619], [-2.786, -1.021, 12.792], [-6.905, 1.22, 12.786], [-3.059, -5.78, 13.868], [-4.853, 0.104, 13.856], [-7.832, -0.831, 13.888], [-5.819, -6.788, 13.958], [-9.79, -4.799, 13.969], [-3.85, -2.912, 13.949], [-6.863, -3.85, 13.954], [-8.784, 2.098, 14.017], [-9.788, 0.101, 14.795], [-5.862, -1.865, 14.778], [-8.817, -2.839, 14.788], [-4.902, -4.819, 14.812], [-2.91, -0.882, 14.806], [-11.756, -3.831, 14.809], [-6.842, 1.082, 14.796], [-7.827, -5.804, 14.842], [-7.347, -2.346, 15.627], [-10.294, -3.321, 15.643], [-4.386, -1.379, 15.634], [-5.366, 1.574, 15.642], [-6.359, -5.311, 15.661], [-3.411, -4.334, 15.658], [-8.322, 0.584, 15.662], [-1.435, -0.383, 15.677], [-6.348, -0.386, 16.521], [-8.323, -4.318, 16.53], [-5.373, -3.35, 16.528], [-3.41, 0.588, 16.533], [-9.312, -1.37, 16.524], [-2.422, -2.366, 16.54], [-7.335, 2.562, 16.541], [-4.395, -6.284, 16.54], [-10.285, -3.334, 17.42], [-6.36, -5.305, 17.429], [-1.444, -0.389, 17.433], [-8.313, 0.586, 17.422], [-5.372, 1.57, 17.42], [-4.392, -1.373, 17.412], [-3.408, -4.329, 17.424], [-7.342, -2.351, 17.407], [-11.76, -3.827, 18.297], [-7.833, -5.796, 18.293], [-2.92, -0.883, 18.292], [-9.794, 0.097, 18.294], [-6.845, 1.081, 18.292], [-5.866, -1.864, 18.281], [-4.884, -4.814, 18.297], [-8.811, -2.845, 18.289], [-8.813, 2.064, 19.17], [-4.884, 0.098, 19.166], [-3.901, -2.85, 19.164], [-10.778, -1.864, 19.168], [-7.827, -0.882, 19.167], [-6.849, -3.829, 19.166], [-5.869, -6.781, 19.17], [-9.797, -4.813, 19.166], [-11.76, -3.831, 20.051], [-7.833, -5.795, 20.05], [-2.919, -0.885, 20.048], [-9.795, 0.098, 20.048], [-6.848, 1.082, 20.049], [-5.866, -1.865, 20.044], [-4.883, -4.813, 20.052], [-8.811, -2.847, 20.048], [-1.446, -0.39, 20.922], [-5.374, 1.573, 20.92], [-4.394, -1.375, 20.921], [-3.41, -4.32, 20.918], [-8.32, 0.59, 20.92], [-7.339, -2.358, 20.919], [-6.359, -5.303, 20.921], [-10.287, -3.341, 20.921], [-2.43, -2.356, 21.803], [-6.355, -0.391, 21.806], [-5.374, -3.338, 21.804], [-4.391, -6.286, 21.807], [-9.307, -1.376, 21.805], [-8.323, -4.324, 21.805], [-3.412, 0.59, 21.804], [-7.339, 2.555, 21.804], [-1.446, -0.391, 22.677], [-5.375, 1.572, 22.678], [-4.394, -1.372, 22.677], [-3.409, -4.321, 22.674], [-8.322, 0.59, 22.678], [-7.34, -2.355, 22.676], [-6.358, -5.305, 22.679], [-10.286, -3.341, 22.678], [-2.923, -0.876, 23.548], [-6.845, 1.08, 23.554], [-5.865, -1.864, 23.553], [-4.883, -4.813, 23.547], [-9.798, 0.098, 23.542], [-8.811, -2.848, 23.548], [-7.832, -5.8, 23.556], [-11.762, -3.827, 23.544]]}}, {"contact_face": "(0001)", "contact_strains_percent": [2.2, -4.6], "area_angstrom2": 92.7, "formula": "As30B96Ga54P30Ti60", "electron_barrier_eV": 1.01, "hole_barrier_eV": 0.8, "interface_energy_J_per_m2": 2.06, "rough_electron_barriers_at_the_semiconductors_upper_and_lower_faces_from_the_field_in_its_middle_eV": [0.95, 1.06], "k_mesh": [4, 4, 1], "largest_force_eV_per_angstrom": 0.086, "relaxation_settled": true, "thickest_mixed_layer_angstrom": 0.0, "contact_atoms": 156, "contact_atoms_over_3.6_angstrom_from_the_semiconductors": 119, "structure_from_the_learned_potential": {"lattice_angstrom": [[7.861, 3.931, 0.0], [-7.861, 7.861, 0.0], [-0.435, -2.07, 41.694]], "species": ["Ti", "Ti", "Ti", "Ti", "Ti", "Ti", "Ti", "Ti", "Ti", "Ti", "Ti", "Ti", "B", "B", "B", "B", "B", "B", "B", "B", "B", "B", "B", "B", "B", "B", "B", "B", "B", "B", "B", "B", "B", "B", "B", "B", "Ti", "Ti", "Ti", "Ti", "Ti", "Ti", "Ti", "Ti", "Ti", "Ti", "Ti", "Ti", "P", "P", "P", "P", "P", "P", "Ga", "Ga", "Ga", "Ga", "Ga", "Ga", "As", "As", "As", "As", "As", "As", "Ga", "Ga", "Ga", "Ga", "Ga", "Ga", "P", "P", "P", "P", "P", "P", "Ga", "Ga", "Ga", "Ga", "Ga", "Ga", "As", "As", "As", "As", "As", "As", "Ga", "Ga", "Ga", "Ga", "Ga", "Ga", "P", "P", "P", "P", "P", "P", "Ga", "Ga", "Ga", "Ga", "Ga", "Ga", "As", "As", "As", "As", "As", "As", "Ga", "Ga", "Ga", "Ga", "Ga", "Ga", "P", "P", "P", "P", "P", "P", "Ga", "Ga", "Ga", "Ga", "Ga", "Ga", "As", "As", "As", "As", "As", "As", "Ga", "Ga", "Ga", "Ga", "Ga", "Ga", "P", "P", "P", "P", "P", "P", "Ga", "Ga", "Ga", "Ga", "Ga", "Ga", "As", "As", "As", "As", "As", "As", "Ti", "Ti", "Ti", "Ti", "Ti", "Ti", "Ti", "Ti", "Ti", "Ti", "Ti", "Ti", "B", "B", "B", "B", "B", "B", "B", "B", "B", "B", "B", "B", "B", "B", "B", "B", "B", "B", "B", "B", "B", "B", "B", "B", "Ti", "Ti", "Ti", "Ti", "Ti", "Ti", "Ti", "Ti", "Ti", "Ti", "Ti", "Ti", "B", "B", "B", "B", "B", "B", "B", "B", "B", "B", "B", "B", "B", "B", "B", "B", "B", "B", "B", "B", "B", "B", "B", "B", "Ti", "Ti", "Ti", "Ti", "Ti", "Ti", "Ti", "Ti", "Ti", "Ti", "Ti", "Ti", "B", "B", "B", "B", "B", "B", "B", "B", "B", "B", "B", "B", "B", "B", "B", "B", "B", "B", "B", "B", "B", "B", "B", "B"], "cartesian_positions_angstrom": [[6.572, 3.807, -17.547], [1.308, 4.13, -17.547], [1.318, 7.081, -17.544], [-1.299, 8.717, -17.543], [1.335, 10.032, -17.54], [-1.317, 5.766, -17.538], [3.943, 2.494, -17.54], [3.938, 5.443, -17.54], [1.328, 1.19, -17.538], [-1.309, 2.818, -17.537], [-3.918, 7.409, -17.525], [-3.921, 4.459, -17.524], [-0.392, 10.135, -15.965], [0.411, 5.665, -15.965], [3.064, 4.03, -15.952], [4.816, 3.907, -15.949], [2.171, 5.539, -15.947], [-2.15, 10.258, -15.944], [0.466, 8.608, -15.939], [2.192, 2.612, -15.937], [5.688, 5.327, -15.934], [-0.448, 7.19, -15.932], [2.199, 8.49, -15.931], [-2.178, 7.307, -15.924], [-0.42, 1.283, -15.924], [0.439, 2.727, -15.922], [-7.371, 7.64, -15.921], [-0.472, 4.23, -15.917], [-5.647, 7.522, -15.915], [3.061, 6.97, -15.91], [-2.195, 4.348, -15.911], [-3.038, 8.826, -15.906], [-4.776, 8.959, -15.892], [4.797, 6.84, -15.89], [-4.782, 5.998, -15.884], [-3.057, 5.869, -15.875], [1.289, 7.027, -14.414], [-1.259, 8.773, -14.397], [6.654, 3.736, -14.386], [1.226, 4.209, -14.382], [4.002, 2.546, -14.337], [3.886, 5.383, -14.334], [1.36, 1.268, -14.322], [1.362, 10.002, -14.316], [-1.336, 2.743, -14.315], [-1.332, 5.791, -14.289], [-3.906, 7.437, -14.278], [-3.946, 4.424, -14.274], [2.445, 3.353, -12.622], [5.426, 4.566, -12.599], [-5.791, 7.687, -12.536], [-2.073, 4.177, -12.538], [-1.971, 7.617, -12.468], [1.908, 8.191, -12.43], [-0.064, 1.882, -12.116], [-0.015, 9.9, -12.1], [0.13, 6.153, -12.048], [-3.963, 4.05, -11.144], [-3.901, 7.764, -11.131], [3.907, 3.958, -10.924], [0.045, 5.204, -9.809], [-0.026, 10.553, -9.719], [-0.016, 1.355, -9.71], [-3.863, 9.762, -9.708], [3.839, 6.002, -9.697], [-3.913, 5.907, -9.633], [-1.824, 5.871, -8.397], [1.828, 5.918, -8.343], [1.987, 1.94, -8.31], [5.854, 5.885, -8.313], [-5.914, 5.974, -8.302], [-1.933, 9.868, -8.265], [1.912, 7.894, -6.997], [-5.888, 7.882, -6.918], [5.875, 3.947, -6.925], [-1.947, 3.926, -6.978], [-1.911, 7.846, -7.005], [1.96, 3.927, -6.979], [-3.93, 3.931, -5.61], [-3.93, 7.862, -5.61], [0.0, 0.0, -5.61], [0.0, 3.931, -5.61], [0.0, 7.862, -5.61], [3.93, 3.931, -5.61], [-3.93, 5.896, -4.171], [-3.93, 9.827, -4.171], [0.0, 1.965, -4.171], [0.0, 5.896, -4.171], [0.0, 9.827, -4.171], [3.93, 5.896, -4.171], [1.965, 9.827, -2.731], [1.965, 1.965, -2.731], [5.896, 5.896, -2.731], [-1.965, 5.896, -2.731], [-1.965, 9.827, -2.731], [1.965, 5.896, -2.731], [1.965, 7.862, -1.39], [-5.896, 7.862, -1.39], [5.896, 3.931, -1.39], [-1.965, 3.931, -1.39], [-1.965, 7.862, -1.39], [1.965, 3.931, -1.39], [-3.93, 3.931, -0.048], [-3.93, 7.862, -0.048], [0.0, 0.0, -0.048], [0.0, 3.931, -0.048], [0.0, 7.862, -0.048], [3.93, 3.931, -0.048], [-3.93, 5.896, 1.39], [-3.93, 9.827, 1.39], [0.0, 1.965, 1.39], [0.0, 5.896, 1.39], [0.0, 9.827, 1.39], [3.93, 5.896, 1.39], [1.965, 9.827, 2.83], [1.965, 1.965, 2.83], [5.896, 5.896, 2.83], [-1.965, 5.896, 2.83], [-1.965, 9.827, 2.83], [1.965, 5.896, 2.83], [1.965, 7.862, 4.172], [-5.896, 7.862, 4.172], [5.896, 3.931, 4.172], [-1.965, 3.931, 4.172], [-1.965, 7.862, 4.172], [1.965, 3.931, 4.172], [-3.93, 3.931, 5.513], [-3.93, 7.862, 5.513], [0.0, 0.0, 5.513], [0.0, 3.931, 5.513], [0.0, 7.862, 5.513], [3.93, 3.931, 5.513], [-3.936, 5.886, 6.959], [-3.957, 9.828, 6.929], [-0.041, 1.969, 6.938], [0.03, 5.906, 6.98], [0.079, 9.81, 6.951], [3.932, 5.904, 6.972], [-1.938, 9.827, 8.255], [1.915, 1.973, 8.346], [-1.962, 5.787, 8.375], [-1.973, 2.084, 8.426], [1.998, 5.916, 8.459], [2.015, 9.786, 8.483], [-2.018, 7.872, 9.563], [5.907, 3.899, 9.593], [-5.973, 7.886, 9.737], [1.895, 3.906, 9.747], [-2.176, 3.966, 9.83], [2.014, 7.842, 9.96], [3.944, 3.783, 10.855], [-3.942, 7.954, 10.884], [-0.13, 7.87, 10.915], [-0.167, 3.977, 10.962], [7.76, 3.914, 11.053], [2.942, 7.852, 12.234], [-0.299, 2.003, 12.476], [-0.177, 9.75, 12.497], [-3.779, 9.798, 12.514], [-0.177, 5.993, 12.521], [-3.603, 6.291, 12.552], [4.241, 5.388, 12.582], [0.878, 7.939, 14.409], [-1.729, 3.671, 14.408], [6.101, 4.743, 14.438], [-1.798, 9.605, 14.453], [-1.778, 6.621, 14.467], [-4.354, 8.241, 14.474], [-6.942, 6.973, 14.48], [3.498, 3.432, 14.488], [0.942, 4.98, 14.51], [0.992, 2.049, 14.534], [-4.406, 5.286, 14.56], [3.44, 6.386, 14.576], [-0.871, 11.014, 16.012], [-0.879, 8.058, 16.012], [5.251, 3.282, 16.027], [-0.869, 5.101, 16.03], [0.018, 0.65, 16.031], [-0.003, 9.493, 16.032], [-0.001, 6.54, 16.041], [-0.86, 2.165, 16.042], [-2.618, 8.176, 16.038], [0.019, 3.591, 16.043], [-2.608, 5.226, 16.048], [5.258, 6.228, 16.052], [-3.488, 9.703, 16.054], [1.723, 9.368, 16.063], [-6.094, 8.382, 16.068], [-5.232, 6.86, 16.068], [2.658, 1.956, 16.07], [4.378, 4.8, 16.076], [-3.492, 6.74, 16.075], [1.726, 6.426, 16.082], [1.769, 3.478, 16.085], [-3.485, 3.804, 16.088], [2.637, 4.916, 16.089], [2.604, 7.856, 16.108], [-1.738, 9.598, 17.657], [6.128, 4.684, 17.662], [-1.736, 6.646, 17.664], [0.874, 10.904, 17.664], [-1.731, 3.699, 17.668], [0.884, 2.058, 17.668], [0.865, 7.958, 17.672], [0.874, 5.008, 17.675], [-4.354, 8.285, 17.675], [3.512, 3.374, 17.678], [-4.361, 5.337, 17.683], [3.503, 6.324, 17.686], [2.634, 1.959, 19.295], [5.255, 3.271, 19.292], [2.632, 4.907, 19.3], [0.01, 6.544, 19.296], [-2.607, 8.184, 19.292], [0.013, 0.648, 19.292], [5.255, 6.218, 19.297], [2.63, 7.855, 19.303], [0.01, 9.493, 19.292], [0.014, 3.596, 19.297], [-2.607, 5.235, 19.296], [-5.229, 6.872, 19.296], [1.753, 3.474, 19.298], [4.374, 4.787, 19.298], [1.75, 6.423, 19.3], [-0.871, 8.061, 19.292], [-3.486, 9.699, 19.294], [-0.867, 2.164, 19.295], [-3.488, 3.804, 19.302], [1.75, 9.371, 19.296], [-0.868, 11.009, 19.29], [-0.869, 5.112, 19.296], [-3.488, 6.751, 19.297], [-6.108, 8.388, 19.295], [3.504, 3.372, 20.913], [6.124, 4.682, 20.913], [3.504, 6.321, 20.917], [0.883, 7.959, 20.915], [-1.735, 9.597, 20.91], [0.882, 2.061, 20.912], [-1.738, 3.7, 20.917], [-4.357, 5.338, 20.916], [-6.977, 6.976, 20.913], [0.882, 5.01, 20.916], [-1.737, 6.648, 20.913], [-4.356, 8.286, 20.912], [2.634, 1.96, 22.526], [5.255, 3.269, 22.527], [2.633, 4.908, 22.532], [0.015, 6.546, 22.53], [-2.603, 8.183, 22.527], [0.012, 0.649, 22.528], [5.251, 6.216, 22.532], [2.636, 7.856, 22.536], [0.018, 9.494, 22.529], [0.01, 3.597, 22.528], [-2.608, 5.235, 22.531], [-5.224, 6.874, 22.531], [1.751, 3.475, 22.528], [4.372, 4.785, 22.532], [1.755, 6.424, 22.532], [-0.863, 8.062, 22.527], [-3.486, 9.698, 22.527], [-0.871, 2.164, 22.531], [-3.489, 3.803, 22.536], [1.757, 9.373, 22.531], [-0.865, 11.009, 22.527], [-0.868, 5.113, 22.531], [-3.485, 6.751, 22.532], [-6.107, 8.389, 22.527]]}, "structure_relaxed_in_r2scan": {"lattice_angstrom": [[7.861, 3.931, 0.0], [-7.861, 7.861, 0.0], [-0.443, -2.076, 41.727]], "species": ["Ti", "Ti", "Ti", "Ti", "Ti", "Ti", "Ti", "Ti", "Ti", "Ti", "Ti", "Ti", "B", "B", "B", "B", "B", "B", "B", "B", "B", "B", "B", "B", "B", "B", "B", "B", "B", "B", "B", "B", "B", "B", "B", "B", "Ti", "Ti", "Ti", "Ti", "Ti", "Ti", "Ti", "Ti", "Ti", "Ti", "Ti", "Ti", "P", "P", "P", "P", "P", "P", "Ga", "Ga", "Ga", "Ga", "Ga", "Ga", "As", "As", "As", "As", "As", "As", "Ga", "Ga", "Ga", "Ga", "Ga", "Ga", "P", "P", "P", "P", "P", "P", "Ga", "Ga", "Ga", "Ga", "Ga", "Ga", "As", "As", "As", "As", "As", "As", "Ga", "Ga", "Ga", "Ga", "Ga", "Ga", "P", "P", "P", "P", "P", "P", "Ga", "Ga", "Ga", "Ga", "Ga", "Ga", "As", "As", "As", "As", "As", "As", "Ga", "Ga", "Ga", "Ga", "Ga", "Ga", "P", "P", "P", "P", "P", "P", "Ga", "Ga", "Ga", "Ga", "Ga", "Ga", "As", "As", "As", "As", "As", "As", "Ga", "Ga", "Ga", "Ga", "Ga", "Ga", "P", "P", "P", "P", "P", "P", "Ga", "Ga", "Ga", "Ga", "Ga", "Ga", "As", "As", "As", "As", "As", "As", "Ti", "Ti", "Ti", "Ti", "Ti", "Ti", "Ti", "Ti", "Ti", "Ti", "Ti", "Ti", "B", "B", "B", "B", "B", "B", "B", "B", "B", "B", "B", "B", "B", "B", "B", "B", "B", "B", "B", "B", "B", "B", "B", "B", "Ti", "Ti", "Ti", "Ti", "Ti", "Ti", "Ti", "Ti", "Ti", "Ti", "Ti", "Ti", "B", "B", "B", "B", "B", "B", "B", "B", "B", "B", "B", "B", "B", "B", "B", "B", "B", "B", "B", "B", "B", "B", "B", "B", "Ti", "Ti", "Ti", "Ti", "Ti", "Ti", "Ti", "Ti", "Ti", "Ti", "Ti", "Ti", "B", "B", "B", "B", "B", "B", "B", "B", "B", "B", "B", "B", "B", "B", "B", "B", "B", "B", "B", "B", "B", "B", "B", "B"], "cartesian_positions_angstrom": [[6.576, 3.811, -17.561], [1.314, 4.139, -17.562], [1.323, 7.086, -17.554], [-1.295, 8.724, -17.551], [1.338, 10.037, -17.55], [-1.31, 5.774, -17.548], [3.946, 2.503, -17.552], [3.945, 5.446, -17.552], [1.333, 1.195, -17.552], [-1.304, 2.824, -17.551], [-3.912, 7.416, -17.538], [-3.92, 4.464, -17.539], [-0.393, 10.138, -15.956], [0.42, 5.673, -15.959], [3.068, 4.039, -15.946], [4.823, 3.91, -15.946], [2.176, 5.551, -15.943], [-2.147, 10.26, -15.936], [0.469, 8.619, -15.925], [2.198, 2.614, -15.942], [5.692, 5.338, -15.938], [-0.441, 7.19, -15.922], [2.2, 8.496, -15.932], [-2.172, 7.313, -15.925], [-0.417, 1.293, -15.934], [0.446, 2.731, -15.931], [-7.372, 7.642, -15.923], [-0.462, 4.24, -15.919], [-5.647, 7.522, -15.922], [3.066, 6.982, -15.911], [-2.186, 4.359, -15.917], [-3.036, 8.827, -15.904], [-4.772, 8.958, -15.897], [4.801, 6.854, -15.897], [-4.78, 6.001, -15.891], [-3.052, 5.877, -15.883], [1.302, 7.041, -14.406], [-1.266, 8.764, -14.39], [6.634, 3.77, -14.406], [1.258, 4.191, -14.408], [3.979, 2.556, -14.342], [3.908, 5.395, -14.343], [1.35, 1.251, -14.354], [1.371, 10.025, -14.328], [-1.318, 2.776, -14.352], [-1.338, 5.787, -14.306], [-3.913, 7.43, -14.297], [-3.931, 4.442, -14.293], [2.465, 3.43, -12.598], [5.359, 4.423, -12.587], [-5.838, 7.71, -12.504], [-2.017, 4.161, -12.506], [-2.031, 7.632, -12.47], [1.982, 8.197, -12.458], [-0.054, 1.873, -12.154], [-0.033, 9.947, -12.119], [0.141, 6.091, -12.069], [-3.917, 4.048, -11.146], [-3.943, 7.778, -11.122], [3.891, 3.954, -10.843], [0.052, 5.218, -9.799], [-0.04, 10.559, -9.705], [-0.023, 1.332, -9.708], [-3.881, 9.749, -9.66], [3.855, 6.02, -9.662], [-3.914, 5.909, -9.622], [-1.824, 5.873, -8.383], [1.833, 5.921, -8.327], [1.965, 1.932, -8.285], [5.871, 5.884, -8.291], [-5.922, 5.968, -8.289], [-1.933, 9.862, -8.24], [1.915, 7.892, -6.98], [-5.889, 7.874, -6.902], [5.873, 3.948, -6.908], [-1.945, 3.932, -6.963], [-1.915, 7.842, -6.985], [1.96, 3.933, -6.967], [-3.93, 3.931, -5.61], [-3.93, 7.862, -5.61], [0.0, 0.0, -5.61], [0.0, 3.931, -5.61], [0.0, 7.862, -5.61], [3.93, 3.931, -5.61], [-3.93, 5.896, -4.171], [-3.93, 9.827, -4.171], [0.0, 1.965, -4.171], [0.0, 5.896, -4.171], [0.0, 9.827, -4.171], [3.93, 5.896, -4.171], [1.965, 9.827, -2.731], [1.965, 1.965, -2.731], [5.896, 5.896, -2.731], [-1.965, 5.896, -2.731], [-1.965, 9.827, -2.731], [1.965, 5.896, -2.731], [1.965, 7.862, -1.39], [-5.896, 7.862, -1.39], [5.896, 3.931, -1.39], [-1.965, 3.931, -1.39], [-1.965, 7.862, -1.39], [1.965, 3.931, -1.39], [-3.93, 3.931, -0.048], [-3.93, 7.862, -0.048], [0.0, 0.0, -0.048], [0.0, 3.931, -0.048], [0.0, 7.862, -0.048], [3.93, 3.931, -0.048], [-3.93, 5.896, 1.39], [-3.93, 9.827, 1.39], [0.0, 1.965, 1.39], [0.0, 5.896, 1.39], [0.0, 9.827, 1.39], [3.93, 5.896, 1.39], [1.965, 9.827, 2.83], [1.965, 1.965, 2.83], [5.896, 5.896, 2.83], [-1.965, 5.896, 2.83], [-1.965, 9.827, 2.83], [1.965, 5.896, 2.83], [1.965, 7.862, 4.172], [-5.896, 7.862, 4.172], [5.896, 3.931, 4.172], [-1.965, 3.931, 4.172], [-1.965, 7.862, 4.172], [1.965, 3.931, 4.172], [-3.93, 3.931, 5.513], [-3.93, 7.862, 5.513], [0.0, 0.0, 5.513], [0.0, 3.931, 5.513], [0.0, 7.862, 5.513], [3.93, 3.931, 5.513], [-3.93, 5.887, 6.954], [-3.953, 9.83, 6.925], [-0.042, 1.968, 6.936], [0.028, 5.906, 6.972], [0.08, 9.811, 6.94], [3.938, 5.903, 6.971], [-1.932, 9.83, 8.252], [1.92, 1.97, 8.338], [-1.96, 5.784, 8.379], [-1.969, 2.082, 8.44], [1.997, 5.918, 8.45], [2.013, 9.776, 8.469], [-2.02, 7.874, 9.552], [5.927, 3.896, 9.597], [-5.951, 7.879, 9.709], [1.918, 3.903, 9.729], [-2.154, 3.967, 9.848], [1.992, 7.838, 9.938], [3.964, 3.76, 10.853], [-3.935, 7.948, 10.883], [-0.14, 7.877, 10.909], [-0.125, 3.976, 10.976], [7.801, 3.905, 11.047], [2.903, 7.84, 12.24], [-0.31, 1.989, 12.453], [-0.201, 9.753, 12.482], [-3.794, 9.784, 12.507], [-0.204, 6.011, 12.514], [-3.589, 6.27, 12.541], [4.217, 5.387, 12.568], [0.854, 7.952, 14.395], [-1.751, 3.678, 14.401], [6.09, 4.759, 14.439], [-1.788, 9.595, 14.46], [-1.779, 6.634, 14.48], [-4.332, 8.242, 14.479], [-6.966, 6.963, 14.464], [3.497, 3.422, 14.494], [0.93, 4.995, 14.488], [0.972, 2.055, 14.514], [-4.389, 5.294, 14.548], [3.458, 6.376, 14.563], [-0.873, 11.017, 16.007], [-0.878, 8.061, 16.011], [5.253, 3.28, 16.012], [-0.874, 5.106, 16.022], [0.017, 0.654, 16.012], [-0.003, 9.498, 16.025], [0.002, 6.544, 16.028], [-0.864, 2.167, 16.032], [-2.617, 8.18, 16.036], [0.015, 3.596, 16.02], [-2.61, 5.232, 16.047], [5.255, 6.232, 16.046], [-3.49, 9.701, 16.049], [1.725, 9.365, 16.038], [-6.096, 8.383, 16.041], [-5.236, 6.864, 16.048], [2.654, 1.959, 16.054], [4.376, 4.8, 16.063], [-3.496, 6.741, 16.07], [1.729, 6.428, 16.056], [1.766, 3.48, 16.063], [-3.489, 3.808, 16.07], [2.633, 4.918, 16.07], [2.603, 7.859, 16.087], [-1.737, 9.599, 17.656], [6.126, 4.69, 17.657], [-1.738, 6.647, 17.664], [0.873, 10.906, 17.659], [-1.734, 3.699, 17.667], [0.883, 2.06, 17.665], [0.864, 7.959, 17.669], [0.877, 5.01, 17.673], [-4.359, 8.288, 17.67], [3.507, 3.373, 17.676], [-4.364, 5.339, 17.684], [3.501, 6.323, 17.687], [2.633, 1.96, 19.294], [5.254, 3.272, 19.29], [2.631, 4.909, 19.298], [0.01, 6.547, 19.295], [-2.608, 8.186, 19.293], [0.012, 0.651, 19.291], [5.254, 6.22, 19.295], [2.628, 7.858, 19.3], [0.009, 9.497, 19.292], [0.011, 3.598, 19.293], [-2.609, 5.238, 19.295], [-5.231, 6.874, 19.295], [1.752, 3.474, 19.297], [4.373, 4.786, 19.299], [1.748, 6.423, 19.297], [-0.872, 8.061, 19.294], [-3.488, 9.699, 19.296], [-0.869, 2.164, 19.292], [-3.489, 3.803, 19.301], [1.747, 9.371, 19.296], [-0.87, 11.009, 19.29], [-0.871, 5.112, 19.295], [-3.49, 6.75, 19.298], [-6.11, 8.387, 19.293], [3.503, 3.372, 20.92], [6.12, 4.684, 20.921], [3.501, 6.322, 20.924], [0.882, 7.959, 20.924], [-1.738, 9.597, 20.919], [0.88, 2.063, 20.92], [-1.739, 3.7, 20.926], [-4.36, 5.339, 20.924], [-6.978, 6.976, 20.919], [0.879, 5.011, 20.923], [-1.738, 6.648, 20.922], [-4.359, 8.287, 20.919], [2.631, 1.962, 22.548], [5.252, 3.272, 22.545], [2.63, 4.91, 22.549], [0.013, 6.547, 22.549], [-2.607, 8.185, 22.548], [0.01, 0.65, 22.546], [5.249, 6.218, 22.55], [2.633, 7.858, 22.551], [0.015, 9.496, 22.548], [0.008, 3.599, 22.547], [-2.61, 5.237, 22.55], [-5.226, 6.875, 22.55], [1.749, 3.474, 22.548], [4.369, 4.785, 22.552], [1.752, 6.423, 22.55], [-0.866, 8.061, 22.547], [-3.489, 9.698, 22.549], [-0.873, 2.164, 22.55], [-3.492, 3.802, 22.552], [1.754, 9.372, 22.55], [-0.868, 11.009, 22.547], [-0.871, 5.112, 22.55], [-3.488, 6.75, 22.551], [-6.109, 8.388, 22.545]]}}], "notes_on_the_results": {"notes": ["in cells 1, 2 and 3 the two interfaces together are rich in the semiconductor's anions, as the search could choose among a face's endings and add atoms; a real contact with fewer to draw on could have another barrier", "the search could add or remove atoms at the chemical potentials given, as if from a reservoir, and the interface energy includes what that gained; had the two crystals been their only source, with pure elements left over or the alloy's proportions shifted, the same cells would give 3.78 J/m², or less if those elements reacted in turn", "along (001) this ordered alloy is a stack of pure planes, and the search tried only three of each face's four endings, so which parent compound's layer meets the contact, and a surplus of up to a plane, may come from that limit or from only a slight preference"]}, "run_times": ["structure search with the learned potential PET-MAD, 7 runs (182 to 282 atoms): 708 to 1,630 s each on 16 vCPUs (AMD EPYC).", "r²SCAN relaxation in our DFT code, 2 runs (212 to 223 atoms): 298 to 495 s each on 16 vCPUs (Intel Xeon).", "r²SCAN single point in our DFT code (212 atoms): 352 s on 60 vCPUs (AMD EPYC).", "r²SCAN single point in our DFT code, 2 runs (223 to 270 atoms): 418 to 502 s each on 60 vCPUs (AMD EPYC, Intel Xeon).", "r²SCAN relaxation in our DFT code (270 atoms): 314 s on 60 vCPUs (AMD EPYC)."]}